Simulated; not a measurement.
{"material": "amorphous Sb₂₉Ge₂₀Si₂₀Te₃₁", "nominal_atomic_percent": {"Ge": 20.0, "Sb": 29.0, "Si": 20.0, "Te": 31.0}, "how_its_cells_were_made": "A learned potential (a NEP) cooled 6 melts of about 99 atoms (starting temperature 1200 K) at 0.7 K/ps, under 0.3 GPa, and another, PET-MAD, annealed them. VASP, in r²SCAN+rVV10 without spin, then relaxed each glass's atoms and volume at 0 K. The melts were cooled under a load, which was chosen to bring six trial glasses near their measured densities. So fast a quench leaves more disorder than a real glass has, and the composition may really crystallise or unmix.", "cell": "Number 4 of 6. One cell's values scatter about the glass's.", "atoms_in_the_cell": {"Ge": 20, "Sb": 28, "Si": 20, "Te": 30}, "structure": {"method": "A learned potential's quench, last relaxed in r²SCAN+rVV10 by our DFT code.", "cubic_cell_side_angstrom": 14.509, "positions_angstrom": {"Ge": [[6.74, 9.64, 10.01], [9.15, 10.86, 6.79], [4.16, 4.24, 1.14], [6.35, 7.37, 7.25], [0.59, 13.86, 0.45], [0.76, 5.0, 13.95], [5.67, 13.75, 10.44], [0.52, 4.98, 1.93], [0.97, 11.66, 13.88], [3.56, 9.09, 12.65], [8.43, 13.18, 6.12], [12.99, 5.68, 10.9], [9.68, 2.95, 2.41], [1.04, 13.49, 2.89], [13.27, 13.34, 3.73], [7.46, 2.59, 12.56], [13.24, 11.18, 12.89], [4.14, 7.19, 8.63], [12.98, 14.45, 5.84], [0.29, 8.71, 9.43]], "Sb": [[7.87, 7.19, 9.42], [9.81, 9.24, 12.89], [13.53, 2.81, 2.51], [10.46, 5.45, 7.13], [4.28, 11.72, 6.41], [13.15, 6.8, 8.52], [3.48, 8.36, 0.68], [11.92, 13.51, 12.53], [8.91, 11.89, 12.54], [1.75, 10.95, 3.53], [4.37, 9.92, 8.72], [10.23, 3.17, 14.32], [0.76, 9.66, 1.12], [13.02, 10.58, 10.28], [6.56, 11.17, 13.99], [0.7, 1.21, 6.57], [2.16, 7.45, 10.95], [13.05, 12.44, 7.6], [10.59, 9.07, 10.05], [6.3, 3.11, 8.7], [10.97, 13.58, 9.15], [2.16, 11.49, 9.94], [8.93, 11.38, 9.49], [1.63, 0.94, 13.04], [2.37, 6.85, 6.54], [7.58, 4.95, 6.69], [14.29, 7.16, 12.73], [11.69, 10.17, 6.48]], "Si": [[14.0, 3.53, 10.85], [9.64, 0.44, 7.34], [11.65, 6.35, 2.48], [8.75, 2.1, 8.87], [7.34, 3.2, 2.71], [5.93, 9.32, 12.27], [8.51, 13.67, 3.76], [11.46, 4.19, 3.39], [12.73, 14.4, 0.3], [11.04, 1.34, 5.65], [11.64, 3.65, 5.65], [2.87, 11.37, 12.44], [6.46, 1.28, 1.65], [11.49, 13.88, 2.24], [7.57, 9.12, 6.01], [0.66, 5.33, 7.85], [10.49, 3.72, 9.08], [14.38, 2.89, 13.12], [12.66, 2.22, 0.11], [10.12, 0.87, 3.49]], "Te": [[10.31, 8.48, 2.86], [5.81, 10.23, 4.58], [13.98, 7.03, 3.17], [10.43, 5.12, 11.21], [9.0, 0.94, 11.07], [2.8, 5.14, 3.16], [6.36, 5.15, 10.66], [9.73, 12.05, 2.22], [12.53, 2.16, 9.31], [6.1, 13.74, 7.15], [3.87, 11.02, 1.49], [6.06, 13.83, 3.16], [14.27, 3.87, 5.83], [2.32, 0.75, 4.33], [12.41, 9.56, 0.27], [5.16, 1.8, 11.23], [1.73, 3.88, 9.65], [7.95, 0.5, 14.33], [11.49, 5.82, 0.02], [1.03, 9.29, 6.95], [3.31, 5.17, 13.39], [14.47, 14.12, 11.18], [7.51, 7.61, 13.29], [8.34, 7.28, 4.42], [4.69, 13.11, 13.02], [6.57, 5.16, 1.33], [3.18, 13.98, 9.27], [13.16, 10.75, 4.03], [6.51, 2.88, 5.04], [4.07, 1.65, 0.95]]}}, "density": {"method": "The volume that VASP's r²SCAN+rVV10 gave after the learned potential's quench.", "known_error": "It was about 4% under the measured density in 32 chalcogenide glasses and films.", "g_per_cm3": 5.03}, "thermal_conductivity": {"method": "Calculated by the harmonic theory of Allen and Feldman, in r²SCAN+rVV10 without spin, by our plane-wave PAW DFT code. That relaxed the cell's atoms again at its volume, to 0.003 eV/Å, and found its force constants by perturbation theory, at 300 eV and Γ. They were interpolated to 4×4×4 wavevectors. The long-ranged forces of the Born charges are left out in this cell, where the filled and empty levels at that k-point, which may be a defect's, lie within 0.5 eV, and the levels there are smeared by 0.05 eV. A mode's diffusivity sums its couplings to the others by the heat flux, and we gave that sum's delta function a Gaussian's standard deviation of 0.41 meV, which is four spacings of the lower half of the modes. The modes have Bose–Einstein statistics, and the structure is frozen at every temperature. Anharmonicity, the long free paths of sound waves, any electrons' heat and a film's interfaces are left out.", "known_error": "It usually reads low, and it failed its check on changes. For about 35 chalcogenide glasses and films at room temperature, it gave a median of about 0.75 of the measured value, and 0.6 to 1.15 for eight in ten. Most bulk selenides read about 0.7, as did Ge₂Sb₂Te₅, the best-measured film, while one laboratory's films and two Te-rich glasses mostly read high. It followed the changes among bulk Ge–Ga–Se glasses, but among like tellurides it did worse than assuming none. Other temperatures are unchecked, and many such glasses soften or crystallise below 600 K.", "at_300_k_w_per_m_k": 0.133, "along_x_y_and_z_at_300_k_w_per_m_k": [0.137, 0.121, 0.141], "by_temperature_w_per_m_k": {"100 K": 0.123, "150 K": 0.129, "200 K": 0.131, "250 K": 0.132, "300 K": 0.133, "400 K": 0.134, "500 K": 0.134, "600 K": 0.134}}, "run_times": ["r²SCAN+rVV10 relaxation, perturbation theory and Allen–Feldman sums in our DFT code (98 atoms): 781 s on 16 vCPUs (AMD EPYC)."]}